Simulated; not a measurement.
{"formula": "ZnPbP14", "space_group": "Pnma", "property": "Bader charges", "method": {"name": "r²SCAN, with Bader's analysis of the density", "program": "our DFT code", "known_error": "In our tests on over 100 crystals, our DFT code's and VASP's mean charges of an element differed by 0.01 e in the median, and by about 0.3 e at most, in perchlorates, where our DFT code's match a calculation with all the electrons."}, "notes": ["Sites are numbered by element in the order of the structure's list, and are given only where an element's atoms differ by 0.05 e or more.", "A Bader charge is not an oxidation state: in a salt it's usually smaller, and in an alloy it also counts how the atoms share the space.", "Our own script averages the atoms' charges, and gives any maximum of the density on a bond between two like atoms of a non-metal or metalloid to those atoms.", "The values leave out spin–orbit coupling."], "caution": "The crystal's structure or ground state is in some doubt; see the notes after the results.", "structure": {"cell": {"a": 12.962, "b": 9.836, "c": 10.756}, "sites": [["Zn", "4c", 0.1738, 0.25, -0.0058], ["Pb", "4c", 0.32, 0.25, 0.5869], ["P", "4c", 0.0277, 0.25, 0.8465], ["P", "4c", 0.0932, 0.25, 0.3944], ["P", "4c", 0.3168, 0.25, 0.8489], ["P", "4c", 0.4504, 0.25, 0.2229], ["P", "8d", 0.024, 0.5779, 0.8515], ["P", "8d", 0.0575, 0.0832, 0.7144], ["P", "8d", 0.0864, 0.5778, 0.4097], ["P", "8d", 0.143, 0.055, 0.1248], ["P", "8d", 0.185, 0.079, 0.3208]], "relaxed_in": "r²SCAN", "starting_structure": "a calculated one from the Materials Project"}, "values": {"mean_charges_e": {"Zn": 0.69, "Pb": 0.84, "P": -0.11}, "charges_of_unlike_sites_e": {"P1": -0.33, "P2": -0.06, "P3": -0.33, "P4": -0.03, "P5": -0.04, "P6": -0.02, "P7": -0.01, "P8": -0.29, "P9": -0.03}, "mean_basin_volumes_Å3": {"Zn": 15.4, "Pb": 27.7, "P": 21.4}}, "ground_state": {"method": "r²SCAN", "program": "our DFT code", "energy_above_hull_meV_per_atom": 0, "magnetic_order": "none"}, "notes_on_the_results": {"notes": ["The remaining notes are on the crystal's structure and ground state.", "Learned potentials relaxed some other structures of this formula and put them higher, and DFT didn't calculate them, so one may still be lower.", "Spin–orbit coupling narrows the gap in r²SCAN little, if at all. In our tests on such compounds of Pb, Bi or Po, that gap was typically 20 to 30% narrower than HSE06's, which may itself be too wide."]}, "run_times": {"this_property": ["Our DFT code, r²SCAN single point with Bader charges (64 atoms, 36 k-points): 46 s on 16 vCPUs (AMD EPYC)."]}}